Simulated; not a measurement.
{"fragment": "H2", "formula": "H2", "face": "Ir(211)", "about": "Part of a network of reactions for the thermal atomic layer deposition of Ir on itself. The slab was cut from the crystal at rev-vdW-DF2's lattice (a = 3.859 Å), and is 8.5 Å thick, with its lowest 50% of atoms held. It has (111) terraces three atoms wide, between (100) steps. In rev-vdW-DF2's tests of this slab with Cl, CO and an adatom, a finer k-mesh than the energies' moved an energy of adsorption by up to 0.008 eV (0.4%), a wider cell (where the site was the same) by 0.009 eV (0.5%), and more held layers by 0.02 eV (1.2%), where the percentages are of those energies' mean size.", "method": "Plane-wave PAW DFT. rev-vdW-DF2 made the structures and vibrations, from starts that learned potentials proposed, and r²SCAN+rVV10, optB88-vdW and RPBE are single points on those structures. optB88-vdW is close kin to rev-vdW-DF2, so their agreement shows little, and RPBE has no dispersion, so it binds large fragments too weakly. A star marks what is adsorbed. Each fragment is alone in its cell on a clean face, where a film that grows is crowded and rough. Energies are electronic, with no zero-point energy unless they say so. The slab is Ir72, with its lowest 36 atoms held, in a cell of 1.09 nm² by 25 Å, with a dipole correction. Its k-mesh is 2×2 shifted for structures and 3×3 shifted for energies, which are extrapolated from a Gaussian smearing of 0.2 eV. Each energy had a search for lower electronic states. rev-vdW-DF2's also tested for a magnet, and the other methods have spin only where it found one. Free molecules and solids were relaxed in rev-vdW-DF2 too, in cells and meshes of their own, and each method has one cutoff for them and the slab. Atoms count as bonded within 1.22 times the sum of their covalent radii plus 0.1 Å, and hollows of different stacking aren't told apart. Wavenumbers are with the slab held still, so by the reduced mass the stretch of a bond to one of its atoms is too low, by up to about half where that atom is much the lighter.", "search": "The learned potential PET-MAD relaxed 40 starts, which were made by bringing the free molecule down onto the face, so a form that lies behind a barrier isn't among them. It then tried 16 changes to the lowest. Another learned potential relaxed 48 more starts. DFT relaxed 5 of the proposed structures.", "known_errors": ["Against 9 binding energies of H, O and small molecules on Ru, Rh and Ir, derived from measurements, the mean absolute error was 0.33 eV (29% of the mean size) in rev-vdW-DF2, 0.49 (43%) in r²SCAN+rVV10, 0.33 (29%) in optB88-vdW and 0.29 (25%) in RPBE. In rev-vdW-DF2, all of them were too strong. RPBE's error is mostly that of NH₃ and two alkanes, which it binds too weakly or not at all. In rev-vdW-DF2, 7 differences between them of over 0.2 eV (0.61 on average) were 25% off, and 100% had the right sign. So rev-vdW-DF2 missed our pass mark (0.2 eV and 25%, with differences under 50% off and 85% right in sign). Trends between faces are barely tested. No measured case had a halogen, a precursor or a large ligand, or was on Mo or a compound.", "A random 75 early fragments were searched again, about three times as hard and from another seed. In rev-vdW-DF2 that found a state over 0.1 eV lower (3% of a mean formation energy) in 6 of them, by at most 0.8 eV. The larger ones among them had had about 50 to 65 starts on PET-MAD, where later ones have 112."], "first_starts_that_became_something_else_on_PET-MAD": {"2 H*": 32}, "adsorption_energy_eV": {"reaction": "H2(g) → H2*", "rev-vdW-DF2": -0.06, "r²SCAN+rVV10": -0.07, "optB88-vdW": -0.07, "RPBE": 0.02, "range": "0.09 eV, of values near zero (0.01 eV without RPBE)", "signs": "too near zero to tell"}, "desorption": {"about": "Whole, by detailed balance with an ideal gas, assuming that every collision sticks with no barrier, on 15 sites a nm². It may react sooner. The adsorbate's atoms vibrate harmonically on a rigid slab, with imaginary modes and those under 50 cm⁻¹ raised to that, which understates the entropy of what is loosely bound.", "°C": [200, 300, 400], "rev-vdW-DF2_zero_point_change_on_adsorbing_eV": 0.03, "free_energy_of_adsorption_at_10_Pa_eV": {"rev-vdW-DF2": [0.64, 0.78, 0.91], "r²SCAN+rVV10": [0.63, 0.77, 0.9], "optB88-vdW": [0.63, 0.76, 0.89]}, "log10_rate_constant_per_s": {"rev-vdW-DF2": [11.6, 11.6, 11.5], "r²SCAN+rVV10": [11.5, 11.5, 11.4], "optB88-vdW": [11.4, 11.4, 11.4], "range": [0.2, 0.2, 0.1]}, "unbound_at_this_structure_or_too_weakly_bound_for_a_rate_in": ["RPBE"]}, "in_rev-vdW-DF2": {"bonded": "no bond to the slab", "bonds_to_the_slab_Å": "none, and the nearest contact is 3.62 Å", "own_bonds_Å": {"H1–H2": 0.75}, "bader_charge_e": -0.01, "bader_charges_e": {"H1": -0.01, "H2": -0.01}, "work_function_eV": {"clean": 5.53, "with_it": 5.51}, "largest_move_of_a_slab_atom_Å": 0.0, "wavenumbers_cm-1": "57 75 117 154 159 4258", "structure_Å": "H1 0.00 0.00 3.05; H2 -0.07 -0.06 2.30"}, "doubts": ["Some of these results are doubtful; see the notes after them."], "notes_on_the_results": {"doubts": ["In DFT 4 of its 5 starts didn't stay whole, and the lowest of those became 2 H*, so this minimum may be a high and short-lived one, whose energy is no guide to how strongly the face binds it."]}, "run_times": ["a search for a fragment's poses with the learned potential PET-MAD (74 atoms): 238 s on 16 vCPUs (Intel Xeon).", "relaxations with a learned potential, and not DFT (74 atoms): 7 s on one shared H100.", "rev-vdW-DF2 relaxation of a slab, 6 runs (72 to 74 atoms): 37 to 722 s each on 16 vCPUs (AMD EPYC, Intel Xeon).", "rev-vdW-DF2 single point on a slab, with a search for lower electronic states, 3 runs (72 to 74 atoms): 23 to 970 s each on 16 vCPUs (AMD EPYC, Intel Xeon).", "r²SCAN+rVV10 single point on a slab, with a search for lower electronic states, 2 runs (72 to 74 atoms): 120 to 651 s each on 16 vCPUs (AMD EPYC, Intel Xeon).", "optB88-vdW single point on a slab, with a search for lower electronic states, 2 runs (72 to 74 atoms): 48 s each on 16 vCPUs (AMD EPYC).", "RPBE single point on a slab, with a search for lower electronic states, 2 runs (72 to 74 atoms): 37 to 39 s each on 16 vCPUs (AMD EPYC).", "rev-vdW-DF2 force constants of an adsorbate by finite differences in the DFT code (74 atoms): 275 s on 16 vCPUs (Intel Xeon)."]}